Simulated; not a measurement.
{"formula": "CdZr4(PO4)6", "space_group": "R-3", "property": "electronic permittivity and Born charges", "method": {"name": "HSE06 perturbation theory, with the ions held, on the structure from r²SCAN", "program": "dft", "known_error": "In our tests of HSE06 on 19 crystals without moments, the electronic permittivity was typically 2% from the measured one, and at worst 35% too low."}, "notes": ["The indices and the reflectance, at normal incidence, hold well below the gap and above the vibrations, and the polarisability is by Clausius and Mossotti's relation.", "Tensors have x along a and y in the plane of a and b, and a Born tensor is that of the atom at its site's listed position, with a row for each direction of the field. An element's sites are numbered in the structure's order.", "The structure's stability wasn't tested in HSE06.", "The remaining notes are on the crystal's structure and ground state.", "The gap in r²SCAN is typically 20 to 30% too narrow, by our tests."], "values": {"electronic_permittivity": 2.8, "refractive_index": 1.67, "principal_refractive_indices": [1.674, 1.675, 1.675], "birefringence": 0.0, "reflectance_below_the_gap": 0.064, "electronic_polarisability_Å3_per_formula_unit": 45.5, "electronic_permittivity_tensor": [[2.8, 0, 0], [0, 2.8, 0], [0, 0, 2.8]], "born_charges_e": [{"site": "Cd", "mean": 2.56, "tensor": [[2.29, -0.09, 0], [0.09, 2.29, 0], [0, 0, 3.08]]}, {"site": "Zr1", "mean": 5.4, "tensor": [[5.13, -0.09, 0], [0.09, 5.13, 0], [0, 0, 5.93]]}, {"site": "Zr2", "mean": 5.53, "tensor": [[5.8, -0.06, 0], [0.06, 5.8, 0], [0, 0, 4.98]]}, {"site": "P", "mean": 4.25, "tensor": [[4.34, -0.12, 0.16], [-0.28, 4.58, -0.12], [0.84, 0.16, 3.82]]}, {"site": "O1", "mean": -2.1, "tensor": [[-1.39, 0.73, -0.75], [0.68, -2.47, 1.29], [-0.78, 1.27, -2.45]]}, {"site": "O2", "mean": -1.96, "tensor": [[-1.45, 0.57, 0.6], [0.6, -2.22, -1.1], [0.47, -1.04, -2.22]]}, {"site": "O3", "mean": -2.1, "tensor": [[-1.52, 0.9, 0.3], [1.01, -3.37, -0.78], [0.5, -1.01, -1.41]]}, {"site": "O4", "mean": -2.15, "tensor": [[-2.03, 1.19, -0.24], [1.14, -2.53, 0.37], [-0.34, 0.56, -1.89]]}]}, "structure": {"cell": {"a": 8.901, "c": 22.205}, "sites": [["Cd", "3a", 0, 0, 0], ["Zr", "6c", 0, 0, 0.1479], ["Zr", "6c", 0, 0, 0.3643], ["P", "18f", 0.0113, 0.2936, 0.7463], ["O", "18f", 0.0123, 0.1974, 0.8037], ["O", "18f", 0.0259, 0.202, 0.6909], ["O", "18f", 0.028, 0.208, 0.4133], ["O", "18f", 0.0245, 0.8379, 0.9196]], "relaxed_in": "r²SCAN", "starting_structure": "a calculated one from the Materials Project"}, "ground_state": {"method": "r²SCAN", "program": "dft", "energy_above_hull_meV_per_atom": 0, "magnetic_order": "none"}, "run_times": {"this_property": ["HSE06 single point (35 atoms, 9 k-points): 24 s on 16 vCPUs (Intel Xeon).", "HSE06 DFPT permittivity and Born charges with their ground state (35 atoms, 9 k-points, further k-points of its own for the field's response): 2.1 min on 32 vCPUs (Intel Xeon).", "Together these used 75 vCPU-minutes."]}}